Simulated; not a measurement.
{"formula": "TlYHgF6", "space_group": "P312", "property": "effective masses", "method": {"name": "r²SCAN without spin–orbit coupling or phonons, as the bare bands' conductivity masses, averaged over each edge's carriers at 300 K", "program": "The DFT code and BoltzTraP2 26.3.1", "known_error": "In our tests against HSE06 with spin–orbit coupling, r²SCAN's mean masses were 8% off for the electrons of 12 semiconductors and 13% off for the holes of nine, which were mostly too light."}, "notes": ["A carrier's mass is the harmonic mean over directions.", "The distance to the next band is the least at one k-point, among the states within 0.1 eV of the edge.", "Spin–orbit coupling on its heavy atoms can change the masses markedly.", "Coordinates of k are in the reciprocal axes of the conventional cell.", "The remaining notes are on the crystal's structure and ground state.", "The gap of a halide in r²SCAN is typically 25 to 35% too narrow, by our tests."], "structure": {"cell": {"a": 6.15, "c": 5.44}, "sites": [["Tl", "1a", 0, 0, 0], ["Y", "1d", "1/3", "2/3", 0.5], ["Hg", "1f", "2/3", "1/3", 0.5], ["F", "6l", 0.0161, 0.3835, 0.712]], "relaxed_in": "r²SCAN", "starting_structure": "a calculated one from the Alexandria database"}, "values": {"electron_mass_mₑ": 1.2, "electron_masses_by_direction_mₑ": {"in the ab plane": 1.1, "along c": 1.7}, "electron_density_of_states_mass_mₑ": 1.2, "effective_density_of_conduction_states_at_300_K_per_cm3": 3.1e+19, "conduction_bottom_at": "A", "distance_to_the_next_conduction_band_eV": 3.04, "hole_mass_mₑ": 2.1, "hole_masses_by_direction_mₑ": {"in the ab plane": 2.0, "along c": 2.2}, "hole_density_of_states_mass_mₑ": 3.0, "effective_density_of_valence_states_at_300_K_per_cm3": 1.3e+20, "valence_top_at": "near k = (0.65, −0.31, 0.23)", "distance_to_the_next_valence_band_eV": 0.89}, "ground_state": {"method": "r²SCAN", "program": "dft", "energy_above_hull_meV_per_atom": 124, "magnetic_order": "none"}, "run_times": {"this_property": ["r²SCAN single point with band energies, 3 runs (9 atoms, 80 k-points): from 8 s (bands at 1 k-point) to 21 s (bands at 83 k-points) on 4 vCPUs (Intel Xeon), summing to 44 s.", "r²SCAN single point with band energies, 3 runs (9 atoms, 80 k-points): from 12 s (bands at 243 k-points) to 16 s (bands at 320 k-points) on 16 vCPUs (Intel Xeon), summing to 43 s.", "BoltzTraP2, band interpolation and Boltzmann transport (9 atoms, 2 bands, 330 irreducible k-points): 4 s on 4 vCPUs (AMD EPYC).", "Together these used 15 vCPU-minutes."]}}